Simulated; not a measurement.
{"formula": "C12H16N2O", "space_group": "P-1", "property": "orbital make-up of the electronic states", "method": {"name": "r²SCAN+rVV10, with Löwdin's projections of the states", "program": "our DFT code", "known_error": "In our tests on 61 crystals, our DFT code and VASP agreed within 0.05 eV on a centre and 1 point on a share nine times in ten, but another choice of orbitals often changes a share by 10 to 60% of itself, and typically moves a centre by 0.1 eV, or by 0.3 for an early metal's d and 0.7 for a metal's p."}, "notes": ["Our DFT code projects the states on free atoms' orbitals, made orthogonal by Löwdin's method, and our own script averages over energy, so counts and shares are approximate.", "A shell's centre is the mean energy of the middle 80% of its filled states, over all its element's atoms, and its marks are the means around their 10% and 90% points. Its count includes its share of the bonds, so a formally empty shell has one too.", "Energies are from the valence-band top, and states are counted down to −12 eV. A shell may have gaps between its marks, so its centre is a mean and needn't be a level. Weight in a distant band can pull a mark far out, and the centre too.", "The shares of the highest filled and the lowest empty state are means over any states that are degenerate with them. Those within 0.3 eV can differ, since a flatter band nearby can outweigh that state.", "The rest of the states lies in shells that aren't named, such as most elements' outer s, or in no orbital, as between the atoms.", "The remaining notes are on the crystal's structure and ground state.", "In a crystal of molecules, the gap in r²SCAN+rVV10 was typically 35 to 45% narrower than by G₀W₀ in our tests."], "caution": "Some of these results are doubtful; see the notes after them.", "values": {"filled_shells": {"C 2p": {"electrons_per_atom": 2.8, "centre_eV": -5.3, "lower_mark_eV": -9.1, "upper_mark_eV": -1.6}, "H 1s": {"electrons_per_atom": 0.6, "centre_eV": -5.89, "lower_mark_eV": -9.6, "upper_mark_eV": -3.6}, "O 2p": {"electrons_per_atom": 4.7, "centre_eV": -3.45, "lower_mark_eV": -7.1, "upper_mark_eV": -0.8}, "N 2p": {"electrons_per_atom": 3.3, "centre_eV": -5.77, "lower_mark_eV": -10.5, "upper_mark_eV": -0.5}}, "shares_within_0.3_eV_of_the_valence_band_top_percent": {"C 2p": 49, "N 2p": 34, "O 2p": 9, "H 1s": 5, "the rest": 3}, "shares_within_0.3_eV_of_the_conduction_band_bottom_percent": {"C 2p": 60, "O 2p": 14, "N 2p": 12, "H 1s": 9, "the rest": 5}, "shares_of_the_highest_filled_state_percent": {"C 2p": 51, "N 2p": 32, "O 2p": 11, "H 1s": 4, "the rest": 3}, "shares_of_the_lowest_empty_state_percent": {"C 2p": 60, "O 2p": 14, "N 2p": 12, "H 1s": 10, "the rest": 5}}, "structure": {"cell": {"a": 5.443, "b": 10.053, "c": 10.087, "alpha": 82.5, "beta": 77.35, "gamma": 88.14}, "sites": [["C", "2i", 0.0183, 0.3373, 0.3172], ["C", "2i", -0.0101, 0.2809, 0.809], ["C", "2i", 0.0672, 0.3438, 0.9073], ["C", "2i", 0.1422, 0.8725, 0.3835], ["C", "2i", 0.1366, 0.2887, 0.6752], ["C", "2i", 0.2264, 0.242, 0.3372], ["C", "2i", 0.2754, 0.9552, 0.8883], ["C", "2i", 0.2909, 0.4158, 0.8758], ["C", "2i", 0.3607, 0.3629, 0.6432], ["C", "2i", 0.3903, 0.1965, 0.2264], ["C", "2i", 0.4232, 0.9037, 0.7606], ["C", "2i", 0.4354, 0.425, 0.7427], ["H", "2i", -0.0041, 0.4135, 0.3867], ["H", "2i", -0.0501, 0.3355, 1.01], ["H", "2i", 0.0523, 0.3858, 0.212], ["H", "2i", 0.0857, 0.9598, 0.3198], ["H", "2i", 0.0769, 0.9295, 0.9019], ["H", "2i", 0.1842, 0.7747, 0.1637], ["H", "2i", 0.1607, 0.7164, 0.6609], ["H", "2i", 0.1822, 0.9037, 0.4759], ["H", "2i", 0.3138, 0.8283, 0.3289], ["H", "2i", 0.2849, 0.0647, 0.875], ["H", "2i", 0.3733, 0.1252, 0.4822], ["H", "2i", 0.3408, 0.9148, 0.9801], ["H", "2i", 0.3641, 0.2354, 0.1251], ["H", "2i", 0.3501, 0.465, 0.9529], ["H", "2i", 0.3898, 0.5193, 0.2841], ["H", "2i", 0.4766, 0.3704, 0.5404], ["O", "2i", 0.3763, 0.9523, 0.6479], ["N", "2i", 0.056, 0.2283, 0.5757], ["N", "2i", 0.2455, 0.1996, 0.4662]], "relaxed_in": "r²SCAN+rVV10", "starting_structure": "a measured one from the Crystallography Open Database"}, "ground_state": {"method": "r²SCAN+rVV10", "program": "our DFT code", "energy_above_hull_meV_per_atom": 179, "magnetic_order": "none"}, "notes_on_the_results": {"notes": ["What a shell has below the lowest energy that is counted, as in the 2s bands of N, O and F, is left out, so its count can be short. That limit may run through a band here, so the marks and centres of N 2p may depend on it.", "The remaining notes are on the crystal's structure and ground state.", "Its volume ends 7% smaller than in the measured structure from which it began. The calculation leaves out thermal and zero-point expansion."]}, "run_times": {"this_property": ["Our DFT code, r²SCAN+rVV10 single point with density of states (62 atoms, 45 k-points, 396-point k-mesh for the density of states): 2.2 min on 16 vCPUs (AMD EPYC)."]}}